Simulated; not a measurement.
{"formula": "MgCuAl2", "space_group": "Cmcm", "property": "Raman spectrum", "method": {"name": "harmonic modes at Γ, from force constants by perturbation theory in r²SCAN", "program": "The DFT code, with our own scripts for the modes and their symmetries", "known_error": "In our tests on 8 metals, half of 23 measured Raman lines were met within 2.1%, but three were 13 to 15% off."}, "notes": ["The lines' areas aren't calculated.", "The k-points can move a metal's low modes far: in our tests a denser mesh raised one by half in one metal, and made a large imaginary one real in another."], "caution": "Some of these results are doubtful; see the notes after them.", "values": {"lines_allowed_by_symmetry": 12, "strongest_line_cm-1": null, "strongest_line_percent_of_area": null, "strongest_line_efficiency_1e-9_per_cm_per_sr": null, "total_efficiency_1e-9_per_cm_per_sr": null, "lines": [{"frequency_cm-1": 129, "symmetry": "Ag", "kinetic_energy_and_motion": "Cu 82%"}, {"frequency_cm-1": 144, "symmetry": "B1g", "kinetic_energy_and_motion": "Cu 80%"}, {"frequency_cm-1": 156, "symmetry": "B3g", "kinetic_energy_and_motion": "Mg 93%"}, {"frequency_cm-1": 175, "symmetry": "B3g", "kinetic_energy_and_motion": "Cu 85%"}, {"frequency_cm-1": 185, "symmetry": "B1g", "kinetic_energy_and_motion": "Mg 92%"}, {"frequency_cm-1": 239, "symmetry": "Ag", "kinetic_energy_and_motion": "Mg 50%, Al 38%"}, {"frequency_cm-1": 262, "symmetry": "B3g", "kinetic_energy_and_motion": "Al 92%"}, {"frequency_cm-1": 269, "symmetry": "B2g", "kinetic_energy_and_motion": "Al 100%"}, {"frequency_cm-1": 293, "symmetry": "B3g", "kinetic_energy_and_motion": "Al 91%"}, {"frequency_cm-1": 294, "symmetry": "B1g", "kinetic_energy_and_motion": "Al 80%, Cu 17%"}, {"frequency_cm-1": 310, "symmetry": "Ag", "kinetic_energy_and_motion": "Al 69%, Mg 30%"}, {"frequency_cm-1": 332, "symmetry": "Ag", "kinetic_energy_and_motion": "Al 90%"}], "optical_modes_by_where_symmetry_allows_them": {"Raman": "4Ag + 3B1g + B2g + 4B3g", "infrared": "3B1u + 3B2u + 2B3u", "neither Raman nor infrared": "Au"}}, "structure": {"cell": {"a": 3.989, "b": 9.224, "c": 7.052}, "sites": [["Mg", "4c", 0, 0.0653, 0.25], ["Cu", "4c", 0, 0.7807, 0.25], ["Al", "8f", 0, 0.3548, 0.0554]], "relaxed_in": "r²SCAN", "starting_structure": "a measured one from the Crystallography Open Database"}, "ground_state": {"method": "r²SCAN", "program": "dft", "energy_above_hull_meV_per_atom": 0, "magnetic_order": "none"}, "notes_on_the_results": {"notes": ["In r²SCAN the crystal has no gap, so any laser would be in resonance.", "A separate calculation of its harmonic spectrum, by frozen waves, found no imaginary mode at its own wavevectors."]}, "run_times": {"this_property": ["r²SCAN DFPT Γ-point phonons with their ground state (8 atoms, 800 k-points): 6.1 min on 16 vCPUs (AMD EPYC)."]}}